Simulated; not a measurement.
{"formula": "C14H13N3O4S2", "space_group": "P-1", "property": "effective masses", "method": {"name": "r²SCAN+rVV10 without spin–orbit coupling or phonons, as the bare bands' conductivity masses, averaged over each edge's carriers at 300 K", "program": "The DFT code and BoltzTraP2 26.3.1"}, "notes": ["A carrier's mass is the harmonic mean over directions.", "The distance to the next band is the least at one k-point, among the states within 0.1 eV of the edge.", "Values are capped at 50 mₑ. A heavier mass is only rough, and the interpolation's noise can make it far too light.", "Coordinates of k are in the reciprocal axes of the conventional cell.", "The remaining notes are on the crystal's structure and ground state.", "In a crystal of molecules, the gap in r²SCAN+rVV10 was typically 35 to 45% narrower than by G₀W₀ in our tests."], "structure": {"cell": {"a": 6.738, "b": 7.971, "c": 13.423, "alpha": 86.7, "beta": 89.4, "gamma": 76.07}, "sites": [["C", "2i", 0.0482, 0.414, 0.2594], ["C", "2i", 0.0366, 0.423, 0.7953], ["C", "2i", 0.1423, 0.2706, 0.2089], ["C", "2i", 0.176, 0.6226, 0.6003], ["C", "2i", 0.1949, 0.1179, 0.7834], ["C", "2i", 0.2256, 0.1022, 0.26], ["C", "2i", 0.2559, 0.0868, 0.3638], ["C", "2i", 0.272, 0.9512, 0.2077], ["C", "2i", 0.3087, 0.853, 0.8876], ["C", "2i", 0.3193, 0.9278, 0.4156], ["C", "2i", 0.3267, 0.8388, 0.787], ["C", "2i", 0.3403, 0.7915, 0.2588], ["C", "2i", 0.3613, 0.7789, 0.3623], ["C", "2i", 0.365, 0.7134, 0.9677], ["H", "2i", 0.0868, 0.3952, 0.0858], ["H", "2i", 0.1124, 0.2935, 0.6659], ["H", "2i", 0.1916, 0.752, 0.6153], ["H", "2i", 0.1926, 0.6018, 0.5212], ["H", "2i", 0.2515, 0.9613, 0.1276], ["H", "2i", 0.2351, 0.7059, 0.0159], ["H", "2i", 0.2939, 0.5266, 0.6409], ["H", "2i", 0.3363, 0.9217, 0.496], ["H", "2i", 0.3754, 0.6747, 0.2176], ["H", "2i", 0.3915, 0.7187, 0.7523], ["H", "2i", 0.4112, 0.6534, 0.4014], ["H", "2i", 0.4154, 0.5895, 0.9333], ["H", "2i", 0.4906, 0.7308, 0.0139], ["O", "2i", 0.0356, 0.4103, 0.889], ["O", "2i", 0.1611, 0.2759, 0.1106], ["O", "2i", 0.1646, 0.2516, 0.5267], ["O", "2i", 0.3952, 0.3525, 0.4046], ["N", "2i", 0.0237, 0.4048, 0.3654], ["N", "2i", 0.1181, 0.283, 0.742], ["N", "2i", 0.2617, 0.9871, 0.7279], ["S", "2i", 0.2062, 0.0673, 0.9114], ["S", "2i", 0.2225, 0.2795, 0.4249]], "relaxed_in": "r²SCAN+rVV10", "starting_structure": "a measured one from the Crystallography Open Database"}, "values": {"electron_mass_mₑ": 3.6, "electron_masses_by_direction_mₑ": {"at 9° from [1−10]": 1.6, "at 16° from [110]": 8.3, "at 17° from the normal to the ab plane": 9.7}, "electron_density_of_states_mass_mₑ": 3.6, "effective_density_of_conduction_states_at_300_K_per_cm3": 1.7e+20, "conduction_bottom_at": "zone-boundary point k = (0.5, 0, 0)", "distance_to_the_next_conduction_band_eV": 0.01, "hole_mass_mₑ": 3.6, "hole_masses_by_direction_mₑ": {"at 2° from b": 1.3, "at 2° from the normal to the bc plane": 20, "normal to the ab plane": "over 50"}, "hole_density_of_states_mass_mₑ": 5.2, "effective_density_of_valence_states_at_300_K_per_cm3": 2.9e+20, "valence_top_at": "zone-boundary point k = (0, 0.5, 0)", "distance_to_the_next_valence_band_eV": 0.03}, "ground_state": {"method": "r²SCAN+rVV10", "program": "dft", "energy_above_hull_meV_per_atom": 244, "magnetic_order": "none"}, "notes_on_the_results": {"notes": ["Holes, whose edge lies at the zone-boundary point k = (0, 0.5, 0): 1.30 mₑ at 2° from b, 19.5 at 2° from the normal to the bc plane and 770 normal to the ab plane, with a harmonic mean of 3.65. Their density-of-states mass, with all bands and valleys, is 5.17 mₑ. At the edge's own wavevector, the next band lies 0.11 eV lower. Among the states within 0.1 eV of the edge, that vertical distance falls to about 0.03 eV.", "The remaining notes are on the crystal's structure and ground state.", "Its volume ends 6% smaller than in the measured structure from which it began. The calculation leaves out thermal and zero-point expansion."], "on_the_method": {"known_error": "We have no test on crystals of molecules or on bands as narrow as its electrons' and holes', whose masses depend strongly on the functional, and whose real carriers often hop as small polarons."}}, "run_times": {"this_property": ["r²SCAN+rVV10 single point with band energies, 5 runs (72 atoms, 18 k-points): from 17 s (bands at 42 k-points) to 1.7 min (bands at 288 k-points) on 16 vCPUs, summing to 4.4 min.", "BoltzTraP2, band interpolation and Boltzmann transport (72 atoms, 4 bands, 555 irreducible k-points): 4 s on 4 vCPUs (Intel Xeon).", "Together these used 70 vCPU-minutes."]}}